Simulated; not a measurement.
{"formula": "YbGa5", "space_group": "I4/mmm", "property": "optical response and colour of a metal", "method": {"name": "r²SCAN", "program": "dft", "known_error": "In our tests on 21 metals, its reflectance near 633 nm missed the measured one by 4 percentage points in the median, but by 19 to 28 in copper, TiN and AuAl₂, and in an earlier test by 38 in VN."}, "notes": ["The spectrum is that of independent particles, without local fields or spin–orbit coupling. The free electrons' damping isn't calculated, but taken as 0.1 eV. The transitions between bands are smeared by 0.1 eV, and their lifetimes, which would smooth peaks and dips, are left out.", "A reflectance is a flat surface's at normal incidence, and the colour is that of its mirror reflection in daylight. They and ε are means over polarisations. The film is free-standing and has that mean ε, and the sunlight is AM1.5G. The sphere is far smaller than the wavelength, and a value for a range is a mean over photon energy. The dip is the lowest clear local minimum from 390 to 750 nm, and its place is only rough.", "Correlation, which makes the electrons of a narrow f band heavier, is left out, so the real plasma energies are probably lower. r²SCAN misplaces the f levels of Yb, so the transitions from or to them are unreliable.", "The lowest plasmon is taken as the first energy at which ε₁ rises through zero with an ε₂ under 2, or under 5 if that zero is sharp. The strongest peak of energy loss can lie far higher. Over 8 eV ε₁ often grazes zero, so the plasmon can be many eV wide, and another zero could have counted. Its energy hasn't been tested against measurement.", "The remaining notes are on the crystal's structure and ground state.", "r²SCAN binds trivalent Yb too weakly, by about 0.6 eV for each Yb atom beyond its usual error, and divalent YbCl₂ by 0.4, in our tests against measurement. It also puts Yb's filled 4f levels too high, which narrows the gap of a compound of divalent Yb or closes it."], "structure": {"cell": {"a": 4.238, "c": 25.854}, "sites": [["Yb", "4e", 0, 0, 0.1472], ["Ga", "4d", 0, 0.5, 0.25], ["Ga", "4e", 0, 0, 0.3059], ["Ga", "4e", 0, 0, 0.3991], ["Ga", "8g", 0, 0.5, 0.0474]], "relaxed_in": "r²SCAN", "starting_structure": "a calculated one from the Materials Project"}, "values": {"unscreened_plasma_energy_of_free_electrons_eV": 4.58, "least_unscreened_plasma_energy_over_polarisations_eV": 2.49, "polarisation_of_plasmon_and_onset": "across c", "lowest_plasmon_eV": 13.82, "interband_onset_eV": null, "reflectance_percent": {"450 nm": 61, "550 nm": 61, "633 nm": 60, "650 nm": 61}, "permittivity_at_633_nm": {"ε1": -1.4, "ε2": 28}, "dip_in_reflectance": {"wavelength_nm": 600, "reflectance_percent": 58}, "interband_ε2": {"0.5 eV": 52, "0.75 eV": 49, "1 eV": 33, "1.25 eV": 36, "1.5 eV": 37, "2 eV": 27, "3 eV": 26, "5 eV": 6.4}, "plasmonic_quality_−ε1/ε2_at_633_nm": 0.05, "colour_CIELAB": {"L*": 82, "a*": -1, "b*": -1, "C*": 1}, "sunlight_absorbed_by_an_opaque_piece_percent": 37, "daylight_through_a_10_nm_film_percent": 15, "width_of_hyperbolic_range_eV": 0.0, "absorption_of_a_small_sphere_in_water_um2_per_um3": {"400 to 700 nm": 9.5, "700 to 1350 nm": 3.7}, "mean_interband_ε2_from_800_to_2500_nm": 41}, "ground_state": {"method": "r²SCAN", "program": "dft", "energy_above_hull_meV_per_atom": 5, "magnetic_order": "none"}, "notes_on_the_results": {"notes": ["The free electrons' plasma energy is 4.58 eV (5.3 across c and 2.5 along c). The plasmon is given for light polarised across c, where the crystal conducts best. With the transitions between bands, the lowest plasmon lies at 13.82 eV, where that polarisation's ε₁ rises through zero and ε₂, with the free electrons' part, is 0.17.", "For light polarised across c, the ε₂ of the transitions between bands is already over 1 at 0.3 eV, the lowest energy that is looked at, so no onset is given. A clear window, in which it stays under 1 just above the plasmon, is looked for only where the plasmon lies under 5 eV.", "At 633 nm, by axis, ε is −5.3 + 29i across c and 6.3 + 25i along c. Depending on the polarisation, it reflects 63% across c and 54% along c, a contrast of 8 points by the unrounded values.", "The absorption of a small sphere of it in water has no strong, clear peak between 0.5 and 5 eV, but rises to 64 μm² per μm³ by 5 eV. The sphere's plasmon needs ε₁ near −3.5 and a small ε₂.", "From 0.33 eV to 2.96 eV, ε₁ is negative for one polarisation and positive for another. But to count as hyperbolic it has to be larger in size than ε₂ in both, and no such range is 0.05 eV wide. Within that stretch it comes nearest at 0.84 eV, where ε is −30 + 51i across c and 17 + 25i along c.", "The remaining notes are on the crystal's structure and ground state.", "Spin–orbit coupling takes the ground state's density of states at the Fermi level from 0.29 to 0.43 per eV per atom."]}, "run_times": {"this_property": ["r²SCAN single point with independent-particle optics (12 atoms, 256 k-points, 78 empty bands): 45 min on 4 vCPUs (AMD EPYC)."]}}